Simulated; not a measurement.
{"formula": "YScPd2Sb2", "space_group": "Pm", "property": "orbital make-up of the electronic states", "method": {"name": "r²SCAN, with Löwdin's projections of the states", "program": "our DFT code", "known_error": "In our tests on 61 crystals, our DFT code and VASP agreed within 0.05 eV on a centre and 1 point on a share nine times in ten, but another choice of orbitals often changes a share by 10 to 60% of itself, and typically moves a centre by 0.1 eV, or by 0.3 for an early metal's d and 0.7 for a metal's p."}, "notes": ["Our DFT code projects the states on free atoms' orbitals, made orthogonal by Löwdin's method, and our own script averages over energy, so counts and shares are approximate.", "A shell's centre is the mean energy of the middle 80% of its filled states, over all its element's atoms, and its marks are the means around their 10% and 90% points. Its count includes its share of the bonds, so a formally empty shell has one too.", "Energies are from the valence-band top, and states are counted down to −12 eV, or −17 for Y 4d, Sc 3d, Sb 5s and Sb 5p. A shell may have gaps between its marks, so its centre is a mean and needn't be a level. Weight in a distant band can pull a mark far out, and the centre too.", "The shares of the highest filled and the lowest empty state are means over any states that are degenerate with them. Those within 0.3 eV can differ, since a flatter band nearby can outweigh that state.", "The rest of the states lies in shells that aren't named, such as most elements' outer s, or in no orbital, as between the atoms. Most metals' empty p shells aren't projected on, so their neighbours' counts and shares take in part of that weight.", "The d shells of Y and Sc are wide enough to take in part of the neighbours' states, so their weight in the filled states can be too high.", "These states are calculated without spin–orbit coupling, which would split Sb 5p."], "caution": "The crystal's structure or ground state is in some doubt; see the notes after the results.", "values": {"filled_shells": {"Y 4d": {"electrons_per_atom": 2.1, "centre_eV": -2.99, "lower_mark_eV": null, "upper_mark_eV": -1.0}, "Sc 3d": {"electrons_per_atom": 1.8, "centre_eV": -2.52, "lower_mark_eV": -5.9, "upper_mark_eV": -0.8}, "Pd 4d": {"electrons_per_atom": 9.3, "centre_eV": -3.99, "lower_mark_eV": -5.0, "upper_mark_eV": -2.5}, "Sb 5s": {"electrons_per_atom": 1.5, "centre_eV": -10.17, "lower_mark_eV": -10.7, "upper_mark_eV": -6.3}, "Sb 5p": {"electrons_per_atom": 3.8, "centre_eV": -3.34, "lower_mark_eV": -5.4, "upper_mark_eV": -1.3}}, "shares_within_0.3_eV_of_the_valence_band_top_percent": {"Sc 3d": 37, "Y 4d": 27, "Sb 5p": 24, "Pd 4d": 5, "the rest": 7}, "shares_within_0.3_eV_of_the_conduction_band_bottom_percent": {"Sc 3d": 31, "Y 4d": 30, "Pd 4d": 16, "Sb 5p": 15, "the rest": 7}, "shares_of_the_highest_filled_state_percent": {"Sc 3d": 44, "Y 4d": 32, "Sb 5p": 15, "Pd 4d": 1, "the rest": 7}, "shares_of_the_lowest_empty_state_percent": {"Y 4d": 32, "Sc 3d": 30, "Pd 4d": 18, "Sb 5p": 15, "the rest": 5}}, "structure": {"cell": {"a": 9.141, "b": 4.568, "c": 13.704, "beta": 109.43}, "sites": [["Y", "1a", 0, 0, 0], ["Y", "1a", 0.2501, 0, 0.4977], ["Y", "1a", 0.5021, 0, 0.9999], ["Y", "1b", 0.1239, 0.5, 0.7468], ["Sc", "1a", 0.7475, 0, 0.4961], ["Sc", "1b", 0.3764, 0.5, 0.2498], ["Sc", "1b", 0.6258, 0.5, 0.7464], ["Sc", "1b", 0.8751, 0.5, 0.2504], ["Pd", "1a", 0.1868, 0, 0.8734], ["Pd", "1a", 0.4413, 0, 0.3701], ["Pd", "1a", 0.6862, 0, 0.8671], ["Pd", "1a", 0.9303, 0, 0.3711], ["Pd", "1b", 0.0656, 0.5, 0.1323], ["Pd", "1b", 0.3227, 0.5, 0.6255], ["Pd", "1b", 0.568, 0.5, 0.1317], ["Pd", "1b", 0.8042, 0.5, 0.6183], ["Sb", "1a", 0.1257, 0, 0.251], ["Sb", "1a", 0.3794, 0, 0.7483], ["Sb", "1a", 0.6265, 0, 0.2506], ["Sb", "1a", 0.8687, 0, 0.7432], ["Sb", "1b", 0.2524, 0.5, 0.0034], ["Sb", "1b", 0.5023, 0.5, 0.4949], ["Sb", "1b", 0.7508, 0.5, 0.9987], ["Sb", "1b", 0.9941, 0.5, 0.4957]], "relaxed_in": "r²SCAN", "starting_structure": "a calculated one from the Open Quantum Materials Database"}, "ground_state": {"method": "r²SCAN", "program": "our DFT code", "energy_above_hull_meV_per_atom": 11, "magnetic_order": "none"}, "notes_on_the_results": {"notes": ["Part of Y 4d lies far down, among the s bands, which pull its lower mark down to −7.5 eV, so that isn't given as a value.", "The remaining notes are on the crystal's structure and ground state.", "The ground state's band edges weren't searched for again with spin–orbit coupling, so its gap with that may be too wide.", "Without spin–orbit coupling, a narrow gap in r²SCAN of a compound of Sb, Te, Hg or Tl can be too wide as well as too narrow."]}, "run_times": {"this_property": ["Our DFT code, r²SCAN single point with density of states (24 atoms, 84 k-points, 420-point k-mesh for the density of states): 9.7 min on 16 vCPUs (Intel Xeon)."]}}